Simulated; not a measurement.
{"formula": "Ta5Ru3", "space_group": "Cmmm", "property": "Mössbauer parameters", "of": {"nucleus": "99Ru"}, "method": {"name": "r²SCAN", "program": "dft", "known_error": "In our tests its isomer shifts missed 11 measured ones by 0.06 mm/s on average, of a range of 1.9."}, "notes": ["The parameters are for atoms at rest. Velocities are for the γ ray of 89.4 keV. The coupling is eQVzz, for the excited level's tabulated quadrupole moment Q of +231 mb (Stone, IAEA, INDC(NDS)-0833, 2021). A site's number counts its element's sites in the structure's order.", "The isomer shift is against Ru metal, from the density at the nucleus by a straight line that is fitted to the measured shifts of 11 sites. Four of those are complex ions, which we calculated in salts of our own choice. We haven't compared this nucleus's calculated couplings with measured ones.", "Spin–orbit coupling is left out, which can move the gradients at and beside Ta. In our tests it moved some heavy elements' by next to nothing, and Bi's in Bi₂Se₃ by over half."], "structure": {"cell": {"a": 6.387, "b": 8.987, "c": 4.5}, "sites": [["Ta", "2a", 0, 0, 0], ["Ta", "4e", 0.25, 0.25, 0], ["Ta", "4h", 0.2508, 0, 0.5], ["Ru", "2b", 0.5, 0, 0], ["Ru", "4j", 0, 0.2552, 0.5]], "relaxed_in": "r²SCAN", "starting_structure": "a calculated one from the Alexandria database"}, "values": {"sites": {"Ru1": {"isomer_shift_mm_per_s": 0.0, "quadrupole_coupling_mm_per_s": -0.68, "Vzz_1e21_V_per_m2": -8.75, "asymmetry": 0.02, "Vzz_axis": "along a"}, "Ru2": {"isomer_shift_mm_per_s": -0.01, "quadrupole_coupling_mm_per_s": 0.44, "Vzz_1e21_V_per_m2": 5.73, "asymmetry": 0.0, "Vzz_axis": "along a"}}, "mean_isomer_shift_mm_per_s": -0.01}, "ground_state": {"method": "r²SCAN", "program": "dft", "energy_above_hull_meV_per_atom": 14, "magnetic_order": "none"}, "notes_on_the_results": {"notes": ["By Löwdin's projections, Ru1's d orbitals hold 7.28 electrons, and dxy + dx²−y² − (dxz + dyz)/2 − dz² is −0.06, with z along the axis of Vzz; Ru2's d orbitals hold 7.30 electrons, and dxy + dx²−y² − (dxz + dyz)/2 − dz² is +0.02, with z along the axis of Vzz. These counts move charge from anions to cations, so they compare only between sites with like neighbours, and to about 0.03 electron. A positive imbalance makes Vzz more positive, but uneven p orbitals, which aren't counted, often outweigh it."]}, "run_times": {"this_property": ["r²SCAN single point with electric field gradients, 2 runs (8 atoms): 9 s (1,400 k-points) and 14 s (3,042 k-points) on 16 vCPUs (AMD EPYC).", "r²SCAN single point (8 atoms, 672 k-points): 20 s on 4 vCPUs (AMD EPYC).", "Together these used 7.5 vCPU-minutes."]}}